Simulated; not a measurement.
{"formula": "CuInTe2", "space_group": "I-42d", "property": "point defect", "of": {"defect": "interstitial Cu"}, "method": {"name": "r²SCAN+rVV10 supercell at one k-point, searched from several starting structures in PBEsol, corrected for its size, and set against HSE06's band edges", "program": "VASP 6.6.1, with our DFT code for the band edges and the permittivity, and pydefect 0.10.1 for the correction", "known_error": "This sort of defect wasn't checked systematically, but donors' levels deeper than 0.1 eV were 0.4 eV from measured ones on average, and anion vacancies' 0.6 eV; formation energies were 0.5 eV off for Schottky and Frenkel pairs, nearly all in halides, and a like calculation of neutral oxygen vacancies was 0.8 eV off."}, "notes": ["Where Cu has a partly filled d or f shell, its levels are less sure, since r²SCAN misplaces such a shell.", "Only its likeliest places were calculated, so a lower one may have been missed. Only the nearest neighbours are listed, so longer bonds may be left out.", "The remaining notes are on the crystal's structure and ground state.", "The ground state's two gaps alone don't show whether spin–orbit coupling has inverted the bands.", "r²SCAN+rVV10 puts Cu's and Ag's filled d levels too high, so such a compound's gap is typically 0.6 to 1.1 eV too narrow, and can close.", "With spin–orbit coupling a gap in r²SCAN+rVV10 is usually too narrow, unless the bands are inverted, so it needn't be nearer the real one than the gap without."], "caution": "Some of these results are doubtful; see the notes after them.", "structure": {"cell": {"a": 6.197, "c": 12.416}, "sites": [["Cu", "4a", 0, 0, 0], ["In", "4b", 0, 0, 0.5], ["Te", "8d", 0.2157, 0.25, 0.125]], "relaxed_in": "r²SCAN+rVV10", "starting_structure": "a measured one from the Crystallography Open Database"}, "values": {"host_band_gap_eV": 1.02, "stable_charges": [1, 0], "transition_levels": [{"charges": "+1/0", "above_valence_band_eV": 1.01, "below_conduction_band_eV": 0.01, "kind": "shallow donor"}], "formation_energy_with_fermi_level_at_valence_band_top_eV": {"+1": 0.7, "0": 1.71, "-1": 3.0}, "formation_energy_with_fermi_level_in_mid_gap_eV": 1.21, "growth_for_these_energies": {"favours_the_defect": "most", "chemical_potentials_from_elements_at_0_K_eV": {"Cu": 0.0}, "in_equilibrium_with": ["elemental Cu"]}, "opposite_growth": {"chemical_potentials_from_elements_at_0_K_eV": {"Cu": -0.25}, "in_equilibrium_with": ["elemental Te", "solid CuIn₅Te₈ from the Materials Project"], "adds_to_formation_energy_eV": 0.25}}, "ground_state": {"method": "r²SCAN+rVV10", "program": "our DFT code", "energy_above_hull_meV_per_atom": 0, "magnetic_order": "none"}, "notes_on_the_results": {"notes": ["Charges from +3 to −3 were calculated, in a supercell of 48 atoms whose images lie 11.6 Å apart. There, at one mean-value k-point, away from Γ, VASP relaxed 15 defect structures with PBEsol, and then, with r²SCAN+rVV10, the best at each charge that the defect held. A relaxation stops, often at its first step in the second functional, once it is predicted to gain under 4 meV more in the first or 8 meV in the second, and that gain is counted. One that runs out of steps may have up to 50 meV left. The size correction (after Kumagai and Oba) uses a static permittivity of 12.0 to 12.4 by axis, from our DFT code's perturbation theory with r²SCAN. That functional gives this crystal a direct gap of only 0.48 eV, so the permittivity is a rough one, from a coarse k-mesh that avoids the points of high symmetry.", "Aligned by the mean electrostatic potential, HSE06's valence-band top lies 0.39 eV below r²SCAN+rVV10's, and its conduction-band bottom 0.16 eV above r²SCAN+rVV10's, whose gap is 0.47 eV with the supercell's settings. These values leave out spin–orbit coupling, which narrows the ground state's gap by 0.18 eV. Unless it is said below, a deep level stays put while those edges move, so its depth changes by that edge's shift.", "The level (+1/0) is shallow: no deeper state of its electron was found by a search that began in PBEsol, and a hydrogen-like model with a calculated band mass of 0.085 free-electron masses binds it by under 0.01 eV. No negative state was found to be stable in the gap (though the crossing (+1/−1) lies only 0.13 eV inside the conduction band).", "At a charge of +1, it has 2 Cu at 2.48 to 2.51 Å, 3 Te at 2.63 Å and 1 In at 2.70 Å.", "At a charge of −1 it or the atoms near it can rearrange, but the best such structure that was found misses being stable by 0.27 eV where it comes nearest: it has 2 Cu at 2.53 to 2.59 Å, 2 In at 2.54 to 2.61 Å and 3 Te at 2.63 to 2.83 Å, and one In atom has moved 1.0 Å towards it.", "With the Fermi level at the valence-band top, the formation energy is 4.78 eV at a charge of −2 and 6.14 eV at −3. By these runs those charges are never stable, and in a larger cell the defect may not keep them."]}, "run_times": {"this_property": ["Our DFT code, r²SCAN single point, 2 runs (8 atoms): 7 s (36 k-points) and 10 s (144 k-points) on 4 vCPUs (AMD EPYC).", "Our DFT code, r²SCAN single point with band energies, 3 runs (8 atoms): from 9 s (75 k-points, bands at 4 k-points) to 18 s (5×5×5 k-mesh, bands at 61 k-points) on 4 vCPUs (AMD EPYC), summing to 38 s.", "Our DFT code, HSE06 single point with band energies (8 atoms, 75 k-points, bands at 1 k-point): 62 s on 16 vCPUs (AMD EPYC).", "Our DFT code, r²SCAN DFPT permittivity and Born charges with their ground state (8 atoms, 32 k-points): 6.4 min on 4 vCPUs (AMD EPYC).", "Our DFT code, r²SCAN DFPT Γ-point phonons with their ground state (8 atoms, 32 k-points): 18 min on 4 vCPUs (AMD EPYC).", "pydefect, finite-size charge corrections, 17 runs: 1 to 3 s each on 4 vCPUs (AMD EPYC), summing to 34 s.", "Its runs, timed or not, include those on the perfect crystal, and any on an element, but not those behind its hull of competing phases."]}}